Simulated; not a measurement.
{"material": "amorphous SiO₂/largely crystalline HfO₂ with an oxide layer of 50% Lu and 50% Nb, at 3.6×10¹⁴ cations/cm²", "family": "thinner and thicker dipole layers between amorphous silica and largely crystalline hafnia", "design": {"dopant": "Lu", "codopant": "Nb", "share": 50, "cations": 4}, "added_cations_1e14_per_cm2": {"Lu": 1.81, "Nb": 1.81}, "method": "Learned potentials made this structure. NEP89 quenched the two films, and PET-MAD relaxed them, and then, with every mass set to 25 u, melted the middle of the stack at 5000 K, held it at 3200 K for 4.5 ps, cooled it to 1400 K in 9 ps and then to 100 K, and relaxed it. r²SCAN at 500 eV (PAW, Γ point, dipole correction) then relaxed it for up to 12 steps, towards 0.12 eV/Å. Atoms tagged 0 stayed where the potentials put them, and those tagged 2 moved as one body. The undoped stacks' and crystalline oxides' values were calculated beforehand in the DFT code, with the same PAW files. A threshold shift is the vacuum step of a blank, which is the same stack with a layer of HfO₂, less this stack's. The blank's layer has as many cations as this one. What HSE06 adds to the blank is taken from a blank with eight. No cell was tested for whether bonds still join the silica to the hafnia.", "check_against_measurements": "At this dose the method failed its check. With La, Al and Y, mean shifts from the blank were 0.165 V off, where predicting no shift gives 0.166, though the three came out in the measured order. From the stack with no layer, which wasn't the check's zero, they were 0.05 V off. The measured values were interpolated or scaled from other doses, and the other elements and quantities are unchecked at this one. No measured shift was compared for Lu. No measured shift was compared for Nb.", "limits": "There is no silicon channel, gate metal or fixed charge, and the layer was put at the interface by hand. The potentials have no explicit long-range electrostatics. PET-MAD's energies favour large dipoles more than r²SCAN's do, so it probably exaggerates differences between layers. The slab's free faces can set its gap. The melt's height is fixed by an assumed volume for each oxide, which the added thickness mostly repeats.", "note": "This is one small glass. Its step scatters from glass to glass by 0.6 to 1.2 V, depending on the layer, so only the mean of many is a prediction. A state's shares are as the DFT code divides it among the atoms, and another division would give other shares.", "zero_of_the_shifts": "The blank only adds HfO₂ to HfO₂, which should shift nothing, yet its vacuum step lies 0.21 ± 0.05 V from that of the stack with no layer, for an unknown cause. So the zero of these shifts is unsure by about that much, and those from the blank were mostly more negative than the measured ones. This layer's mean shift is negative from the blank and positive from the stack with no layer, so the calculation doesn't show which way it moves a threshold.", "threshold_shift_of_all_cells_V": {"mean": -0.045, "standard_error": 0.076, "cells": 127, "mean_from_the_stack_with_no_layer": 0.175}, "r2SCAN": {"vacuum_step_hafnia_less_silica_eV": -1.308, "slab_gap_eV": 3.483, "highest_filled_state_shares": {"O": 0.92, "Si": 0.0, "Hf": 0.01, "Lu": 0.05, "Nb": 0.01}, "lowest_empty_state_shares": {"O": 0.31, "Si": 0.0, "Hf": 0.05, "Lu": 0.0, "Nb": 0.63}, "threshold_shift_V": -0.33, "largest_force_left_eV_per_angstrom": 0.083, "dopants": {"Lu": {"effective_coordination_number": 5.15, "oxygen_bond_angstrom": 2.25, "share_of_its_oxygens_on_Si": 0.36, "share_of_its_oxygens_on_Hf": 0.55}, "Nb": {"effective_coordination_number": 4.92, "oxygen_bond_angstrom": 1.928, "share_of_its_oxygens_on_Si": 0.27, "share_of_its_oxygens_on_Hf": 0.64}}, "Si_O_Si_bridges": 40, "oxygens_on_one_Si": 16, "O_O_bonds": 0}, "HSE06_on_that_structure": {"vacuum_step_hafnia_less_silica_eV": -1.404, "slab_gap_eV": 4.667}, "structure_from_the_learned_potentials": {"cell_angstrom": [10.5, 10.5, 28.0], "elements": "O O Si O Si O Si O O O O Si O Si O O Si O O O O O O Si O O O O Si O O O Si Si Si O O Si O O Si O Si O O Si Si O O Si O Si Si O Si Si O O O O O O O O O O O Si O O Si Si O O Hf Hf O O O Hf Hf O O O O Hf Hf O Hf O Hf Hf O O O O O O O Hf Hf O O O O O O O O O Hf Hf O O O Hf Hf O O Hf O Hf O O O O Hf O Hf Hf O Hf Hf O O O O O Hf O Hf O O O O Lu O Nb O O O O Nb Lu O O", "tags": "000011001110110101010000001100001000010110110011101011110100011001001010111221221112122122212111212211112111122112121222212221112221122212121221111111111111", "positions_angstrom": [[2.664, 7.051, 7.478], [5.564, 3.476, 7.949], [6.219, 0.589, 6.979], [2.446, 10.055, 8.889], [4.199, 3.582, 11.869], [4.438, 2.05, 12.361], [6.163, 3.412, 6.448], [1.375, 8.033, 5.445], [9.488, 2.145, 11.516], [6.785, 6.678, 10.092], [8.164, 0.186, 10.429], [8.824, 4.387, 7.266], [9.728, 6.954, 14.652], [2.886, 1.69, 15.796], [7.292, 1.156, 8.091], [0.036, 7.442, 12.282], [5.41, 6.345, 5.955], [4.208, 7.272, 9.727], [6.736, 7.254, 5.646], [1.184, 8.054, 9.997], [0.376, 8.959, 7.696], [8.032, 5.595, 7.946], [9.531, 3.603, 8.507], [0.558, 3.048, 8.529], [3.46, 4.846, 8.527], [6.916, 9.828, 6.244], [4.864, 4.715, 12.874], [6.863, 2.629, 11.808], [0.179, 8.973, 6.098], [4.008, 6.889, 5.261], [3.392, 2.081, 8.549], [5.607, 4.732, 5.631], [0.582, 6.921, 13.73], [7.649, 8.38, 6.436], [3.836, 6.4, 8.405], [9.908, 4.815, 6.126], [5.872, 1.86, 5.982], [9.555, 0.463, 11.2], [5.21, 6.528, 7.554], [0.72, 5.507, 10.74], [8.302, 2.969, 12.415], [7.77, 8.082, 8.047], [5.616, 7.867, 10.317], [9.292, 7.036, 9.923], [9.162, 8.438, 5.799], [3.307, 0.58, 7.927], [8.008, 6.814, 8.998], [0.165, 10.455, 10.122], [1.431, 8.168, 14.323], [0.934, 4.253, 6.02], [2.647, 3.906, 12.174], [4.21, 3.451, 8.813], [6.854, 0.251, 9.522], [4.131, 1.856, 16.892], [0.987, 9.419, 9.15], [5.802, 1.393, 11.81], [0.987, 2.714, 5.399], [4.652, 3.684, 10.352], [1.383, 4.032, 7.55], [1.86, 5.415, 5.387], [4.829, 0.07, 7.675], [1.082, 2.909, 10.03], [5.67, 1.099, 10.223], [2.594, 0.757, 6.472], [7.766, 3.491, 6.467], [3.14, 2.966, 14.841], [0.278, 0.039, 5.591], [2.464, 6.873, 5.858], [6.197, 0.082, 12.624], [0.528, 1.597, 7.78], [0.202, 7.003, 10.724], [1.073, 1.298, 6.25], [4.568, 9.055, 14.376], [5.599, 4.4, 16.324], [7.682, 5.786, 18.986], [2.343, 8.67, 22.318], [0.873, 8.673, 20.925], [2.091, 0.121, 18.538], [8.844, 8.681, 20.718], [2.345, 1.668, 22.318], [0.631, 10.205, 16.992], [7.502, 9.608, 14.892], [7.37, 3.814, 18.538], [1.198, 10.421, 22.739], [1.405, 2.031, 16.504], [2.344, 5.166, 22.316], [10.261, 3.419, 21.203], [9.756, 8.79, 16.469], [7.598, 5.171, 22.302], [3.642, 6.918, 22.688], [5.007, 6.92, 21.212], [3.259, 1.753, 18.774], [3.641, 10.419, 22.693], [7.059, 1.569, 17.36], [1.823, 8.519, 17.234], [4.397, 8.279, 17.111], [8.844, 1.67, 20.72], [10.287, 0.252, 15.168], [0.876, 5.168, 20.92], [5.005, 10.42, 21.215], [0.718, 3.73, 17.596], [1.392, 5.548, 13.616], [8.244, 2.429, 13.936], [9.576, 6.757, 18.909], [3.59, 8.674, 20.732], [9.908, 0.429, 18.437], [0.667, 5.456, 16.724], [2.252, 3.405, 18.716], [2.627, 0.092, 15.609], [6.12, 8.671, 20.919], [5.008, 3.419, 21.212], [0.657, 3.813, 11.745], [10.011, 3.429, 19.138], [6.122, 1.668, 20.926], [9.672, 10.291, 12.639], [10.263, 6.92, 21.201], [3.383, 9.038, 18.629], [8.895, 6.923, 22.671], [6.451, 10.418, 22.737], [7.597, 8.671, 22.304], [8.848, 5.172, 20.717], [3.066, 8.426, 15.482], [1.197, 3.42, 22.739], [8.893, 10.423, 22.681], [3.594, 1.667, 20.732], [4.619, 10.495, 19.1], [9.286, 9.076, 14.243], [7.971, 8.107, 12.862], [7.599, 1.669, 22.308], [10.259, 10.423, 21.205], [3.642, 3.416, 22.688], [8.687, 1.993, 18.498], [9.903, 2.143, 14.905], [6.122, 5.171, 20.918], [6.452, 3.424, 22.733], [1.2, 6.917, 22.734], [5.953, 6.685, 18.872], [8.892, 3.422, 22.674], [9.767, 6.864, 16.901], [3.594, 5.166, 20.732], [3.205, 4.818, 14.146], [0.876, 1.671, 20.923], [6.453, 6.922, 22.732], [7.886, 6.194, 16.987], [9.492, 2.83, 16.752], [5.703, 6.577, 16.454], [6.168, 9.236, 9.64], [5.886, 3.028, 17.492], [8.68, 4.533, 12.265], [6.319, 6.97, 14.433], [3.606, 6.387, 15.294], [4.884, 3.127, 19.065], [6.275, 8.92, 13.641], [7.058, 6.197, 12.594], [0.508, 3.001, 13.609], [5.549, 7.832, 11.926]]}, "structure_after_r2SCAN": {"cell_angstrom": [10.5, 10.5, 28.0], "elements": "O O Si O Si O Si O O O O Si O Si O O Si O O O O O O Si O O O O Si O O O Si Si Si O O Si O O Si O Si O O Si Si O O Si O Si Si O Si Si O O O O O O O O O O O Si O O Si Si O O Hf Hf O O O Hf Hf O O O O Hf Hf O Hf O Hf Hf O O O O O O O Hf Hf O O O O O O O O O Hf Hf O O O Hf Hf O O Hf O Hf O O O O Hf O Hf Hf O Hf Hf O O O O O Hf O Hf O O O O Lu O Nb O O O O Nb Lu O O", "tags": "000011001110110101010000001100001000010110110011101011110100011001001010111221221112122122212111212211112111122112121222212221112221122212121221111111111111", "positions_angstrom": [[2.664, 7.051, 7.478], [5.564, 3.476, 7.949], [6.219, 0.589, 6.979], [2.446, 10.055, 8.889], [4.239, 3.631, 11.861], [4.484, 2.108, 12.37], [6.163, 3.412, 6.448], [1.375, 8.033, 5.445], [9.512, 2.153, 11.47], [6.779, 6.69, 10.084], [8.148, 0.197, 10.427], [8.824, 4.387, 7.266], [9.717, 6.945, 14.626], [2.854, 1.77, 15.724], [7.292, 1.156, 8.091], [0.014, 7.436, 12.266], [5.41, 6.345, 5.955], [4.203, 7.275, 9.727], [6.736, 7.254, 5.646], [1.173, 8.074, 10.001], [0.376, 8.959, 7.696], [8.032, 5.595, 7.946], [9.531, 3.603, 8.507], [0.558, 3.048, 8.529], [3.46, 4.846, 8.527], [6.916, 9.828, 6.244], [4.918, 4.773, 12.848], [6.898, 2.665, 11.738], [0.179, 8.973, 6.098], [4.008, 6.889, 5.261], [3.392, 2.081, 8.549], [5.607, 4.732, 5.631], [0.573, 6.938, 13.713], [7.649, 8.38, 6.436], [3.836, 6.4, 8.405], [9.908, 4.815, 6.126], [5.872, 1.86, 5.982], [9.556, 0.479, 11.158], [5.21, 6.528, 7.554], [0.755, 5.523, 10.719], [8.336, 2.988, 12.354], [7.77, 8.082, 8.047], [5.611, 7.878, 10.313], [9.29, 7.02, 9.915], [9.162, 8.438, 5.799], [3.307, 0.58, 7.927], [8.002, 6.812, 8.996], [0.152, 10.478, 10.072], [1.38, 8.222, 14.288], [0.934, 4.253, 6.02], [2.692, 3.973, 12.153], [4.21, 3.451, 8.813], [6.842, 0.257, 9.517], [4.076, 1.936, 16.841], [0.984, 9.428, 9.141], [5.826, 1.437, 11.782], [0.987, 2.714, 5.399], [4.679, 3.701, 10.34], [1.383, 4.032, 7.55], [1.86, 5.415, 5.387], [4.829, 0.07, 7.675], [1.11, 2.92, 10.02], [5.655, 1.114, 10.204], [2.594, 0.757, 6.472], [7.766, 3.491, 6.467], [3.134, 3.056, 14.792], [0.278, 0.039, 5.591], [2.464, 6.873, 5.858], [6.232, 0.129, 12.59], [0.528, 1.597, 7.78], [0.201, 7.008, 10.709], [1.073, 1.298, 6.25], [4.57, 9.142, 14.324], [5.503, 4.478, 16.248], [7.608, 5.85, 18.926], [2.233, 8.74, 22.254], [0.763, 8.743, 20.86], [2.024, 0.188, 18.475], [8.734, 8.751, 20.653], [2.235, 1.738, 22.253], [0.576, 10.266, 16.944], [7.527, 9.658, 14.844], [7.277, 3.887, 18.476], [1.088, 10.491, 22.674], [1.38, 2.11, 16.446], [2.234, 5.236, 22.251], [10.151, 3.489, 21.138], [9.731, 8.83, 16.423], [7.488, 5.241, 22.238], [3.532, 6.988, 22.623], [4.897, 6.99, 21.148], [3.179, 1.827, 18.707], [3.531, 10.489, 22.628], [6.964, 1.641, 17.298], [1.793, 8.598, 17.156], [4.355, 8.375, 17.046], [8.734, 1.74, 20.656], [10.285, 0.293, 15.106], [0.766, 5.238, 20.855], [4.895, 10.49, 21.15], [0.646, 3.783, 17.558], [1.419, 5.59, 13.602], [8.263, 2.444, 13.873], [9.516, 6.829, 18.87], [3.48, 8.744, 20.668], [9.835, 0.497, 18.37], [0.643, 5.524, 16.73], [2.126, 3.444, 18.732], [2.602, 0.177, 15.524], [6.01, 8.741, 20.854], [4.898, 3.489, 21.147], [0.697, 3.838, 11.724], [9.896, 3.509, 19.071], [6.012, 1.738, 20.861], [9.696, 10.304, 12.59], [10.153, 6.99, 21.136], [3.324, 9.109, 18.562], [8.785, 6.993, 22.606], [6.342, 10.488, 22.672], [7.487, 8.741, 22.239], [8.738, 5.242, 20.653], [3.049, 8.519, 15.41], [1.087, 3.49, 22.674], [8.783, 10.493, 22.616], [3.484, 1.737, 20.667], [4.54, 10.567, 19.039], [9.301, 9.101, 14.185], [7.979, 8.151, 12.833], [7.489, 1.739, 22.243], [10.149, 10.493, 21.14], [3.532, 3.486, 22.623], [8.603, 2.052, 18.418], [9.914, 2.181, 14.855], [6.012, 5.241, 20.853], [6.342, 3.494, 22.669], [1.09, 6.987, 22.669], [5.886, 6.758, 18.79], [8.782, 3.492, 22.609], [9.718, 6.91, 16.867], [3.484, 5.236, 20.667], [3.252, 4.903, 14.114], [0.766, 1.741, 20.858], [6.344, 6.992, 22.667], [7.839, 6.238, 16.936], [9.444, 2.865, 16.692], [5.645, 6.657, 16.427], [6.153, 9.244, 9.626], [5.803, 3.104, 17.424], [8.735, 4.549, 12.226], [6.316, 7.036, 14.418], [3.602, 6.499, 15.232], [4.798, 3.196, 19.004], [6.28, 8.98, 13.61], [7.083, 6.23, 12.613], [0.539, 3.028, 13.577], [5.554, 7.864, 11.921]]}, "run_times": ["melt and quench of 2 cells with the learned potential PET-MAD, 64 runs (156 atoms): 2,317 to 8,830 s each on 4 vCPUs (AMD EPYC, Intel Xeon).", "r²SCAN relaxation, 128 runs (156 atoms): 82 to 700 s each on 16 vCPUs (AMD EPYC, Intel Xeon).", "HSE06 single point, 4 runs (156 atoms): 394 to 645 s each on 16 vCPUs (AMD EPYC, Intel Xeon)."]}